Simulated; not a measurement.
{"film": "amorphous In₂O₃", "defect": "one added H", "series": "Added H atoms in amorphous In₂O₃, from site to site", "method": "Plane-wave PAW DFT in our DFT code, at the one k-point (¼, ¼, ¼) and at the film's own fixed lattice. r²SCAN found the structures, with the middle of a smooth cutoff at 330 eV in the searches and then at 540 eV. HSE06, DD-PBE0 and HISS are single points at those structures, at 510 eV. DD-PBE0 has 1/ε∞ = 0.243 of exact exchange, by the film's calculated ε∞, and HISS is a double range-separated hybrid. An even number of electrons was relaxed without spin, and then tested for a lower magnetic state in r²SCAN, but in the hybrids only at saddles with a narrow gap. \"HSE06, relaxed\" is no single point, but has each structure converged again in HSE06. At each charge DFT relaxed starting structures about the site, and for a full shell that stayed there a learned potential proposed more. The lowest form at the site was taken, which needn't be the lowest in the cell. Where hops were searched, it then settled, step by step, into any lower minimum that it reaches with its electrons kept, either over less than 0.2 eV or, if that minimum is no hop away, by a way no higher than its lowest hop. Values are for the settled form unless they say otherwise. H was searched throughout one sphere, of radius 3.5 Å about an O, so its forms lie at different places. At +1 it's a hydroxyl. At −1 it was searched as H⁻ on metal, and separately as a hydroxyl beside two electrons that metals trap within 4.2 Å of the H, and a level takes the lower of those in each method unless it says otherwise. That second search mostly began by drawing two metals together as the O between them made way. It had no learned potential, hops or settling, so how fast its form arises is unknown, and charge 0 wasn't started from it. A hop moves an O or H by over 1.5 Å to another site, or changes what an H is bonded to. It keeps any trapped electrons at every minimum and saddle on its way, and in r²SCAN has a barrier back of at least 0.15 eV. Its barrier is r²SCAN's highest saddle over the start, with no zero-point energy or correction for images. Where it has several, those within 0.1 eV of that one were tested too, and some lower ones, as where its prefactor is large. Its rate adds the waiting time over any of them that lengthens the wait by a quarter or more in some method. An untested one may still be the slowest. A rate is along that one way, and counts no time in any minimum but the start. A hop's end may fall further. A single hop may be undone, so these aren't the activation energies of diffusion. Climbing-image nudged elastic bands (NEBs) ran towards the likeliest neighbouring minima. A saddle was sought at each hump, and any that converged was relaxed down both sides, until saddles, or NEBs with no hump, joined the two ends, or a few rounds had run. The lowest hops found are given, with each sort of end in turn. Rates are from harmonic transition-state theory with quantum modes and no thermal expansion, times Skodje and Truhlar's tunnelling factor for a parabolic barrier. A prefactor is one saddle's rate divided by exp(−barrier/kT), so it includes the zero-point energy, which the barrier leaves out. Every method's rate has r²SCAN's prefactor, in which any other mode within 15 cm⁻¹ of zero counts as 15. The modes are the whole cell's, at the lower cutoff. Structures and charges are r²SCAN's. In, Ga and Zn count as bonded to O within 2.65, 2.35 and 2.5 Å, and to H within 2.45, 2.2 and 2.25. A bond to O is broken or made if it passes that by 0.15 Å on both sides. Coordinates are in Å from the O, the vacant site, the H or the middle of two H.", "film's_making": "The film is modelled by 7 cubic, periodic and stoichiometric cells of 180 atoms, with no surface and no hydrogen of their own. A learned potential cooled each from a melt, at 30 K/ps from 1,900 to 700 K, at no pressure. Most compositions were cooled more slowly, but those like this one then tend to crystallise. 5 more of this film's cells were dropped for beginning to crystallise. r²SCAN relaxed the cells to zero pressure, though a cube keeps a shear stress of about 1 GPa, and aged them: it put a vacancy (neutral, and +2) or a proton at each O, or a hydride beside each metal atom, relaxed, undid that and relaxed again, and kept any form that was over 0.04 eV lower with no O–O or metal–metal bond. A wider search can still find lower ones. A sputtered or ALD film isn't made so, and its structure may differ.", "known_errors": "At 34 sites r²SCAN's search was repeated with twice the effort and another seed. Of their 50 lowest barriers, 37 stayed within 0.05 eV. The rest moved by a median of 24%, and three several-fold, mostly as the defect began in another form. At the full cutoff and with opposite finite differences, 12 hops' r²SCAN prefactors moved by 0.08 of a decade (root mean square; 20%), but the harmonic approximation itself wasn't tested. Converged again in cells eight times as large, in r²SCAN at the lower cutoff, 61 barriers moved by 0.10 eV (root mean square; 12% of their mean), and most where the defect rearranges the film widely. Nine more had saddles whose filled level lay over r²SCAN's conduction edge or within 0.3 eV of it, and at least four of those ionised. Even with their electrons kept at the defect, the nine fell by 25% on average (17% in HSE06 at those structures), and two by over 75%. At the same structures, 31 r²SCAN barriers differed in VASP by 0.05 eV (root mean square; 6%). Against the RPA at the same structures, 36 barriers of defects with H were on average 12% lower in r²SCAN, and 7 to 8% in HSE06 and DD-PBE0, while HISS's scattered by 12%. For 24 of bare vacancies, the root mean square difference was 5% in HSE06 and DD-PBE0, 10% in r²SCAN and 14% in HISS. ", "lab_check": "We found no measurement of single hops in a film, or of H⁻'s, so only H⁺'s long-range diffusion was tested. For H⁺ in crystalline In₂O₃, HSE06's diffusivity at 450 °C was 6 times the measured one, within our bar of 30 times, but its activation energy was 44% (0.21 eV) too high, which misses our bar of 25%. In amorphous InGaZnO₄, HSE06's diffusivity (a geometric mean of eight cells) was off from four measured ones by a factor of 12 (from the logarithms' root mean square), within the bar of 30, being about 12 times too low at 100 °C and 19 times too high at 400. Its activation energy was 54% (0.44 eV) over the slope through those four, which misses the bar of 25%, and the other methods' were 46 to 68% over. The search was widened after the first comparison, in which HSE06 had a factor of 14 and 61%. The four are from one study, by way of a later paper's figure, of films rich in H whose ratio we took to be 1:1:1, and don't lie on one line: deuterium's slope up to 200 °C is 0.89 eV, and H's from 300 °C is 1.29. In crystalline ZnO, where we set no bar as measured slopes disagree, HSE06's diffusivity at 300 °C was about 85 times two measured ones, which traps may lower. Models of films' anneals and transistors' drift that were built on like calculations have missed their tests against measurements.", "cell": {"atoms": "In72 O108", "side_Å": 13.45, "film's_density_g/cm³": 6.77}, "site": "cell 6, site 162, an O that was chosen at random, apart from its cell's others", "charges": [{"charge": "+1", "start": {"hydrogen_is": "a hydroxyl", "hydrogen": [{"nearest_O_Å": 0.985, "next_O_Å": 1.78, "between_those_O_Å": 2.53, "nearest_O's_metals": "In at 2.22 Å (6 O), In at 2.25 Å (6 O), In at 2.27 Å (6 O)", "Bader_charge_e": 0.61}]}, "search": "14 relaxations at neighbouring places, 25 NEBs and 30 saddles", "hops": [{"hop": "the proton moves to another O", "saddles_on_the_way": 1, "H_moves_Å": [1.23], "film's_change": {"furthest_move": "O by 0.20 Å"}, "saddle": {"its_unstable_mode_moves_most": "H", "hydrogen": [{"nearest_O_Å": 1.168, "next_O_Å": 1.28, "between_those_O_Å": 2.37, "nearest_O's_metals": "In at 2.11 Å (5 O), In at 2.18 Å (5 O), In at 2.34 Å (6 O)", "Bader_charge_e": 0.62}], "atoms_within_3.5_Å_of_the_moving_H_xyz": "H 0.00 0.00 0.00; O -0.07 1.14 -0.24; O -0.28 -1.22 -0.30; In -1.77 -0.01 -1.36; In 1.31 1.43 -1.82; In 1.27 -2.40 -1.26; O 1.69 -0.55 -2.53; In -0.91 -2.71 1.22; In -1.39 2.84 0.13; O -1.58 -1.18 2.56; O -0.82 0.63 -3.17; O -3.36 -0.43 -0.04", "imaginary_wavenumber_cm⁻¹": 909}, "end": {"hydrogen_is": "a hydroxyl", "hydrogen": [{"nearest_O_Å": 0.97, "next_O_Å": 2.22, "between_those_O_Å": 2.65, "nearest_O's_metals": "In at 2.17 Å (5 O), In at 2.19 Å (5 O), In at 2.38 Å (6 O)", "Bader_charge_e": 0.62}]}, "end_over_the_start_eV": {"r²SCAN": 0.14, "HSE06": 0.19, "DD-PBE0": 0.18, "HISS": 0.21, "HSE06, relaxed": 0.18}, "barrier_eV": {"r²SCAN": 0.32, "HSE06": 0.36, "DD-PBE0": 0.36, "HISS": 0.45, "HSE06, relaxed": 0.36}, "barrier's_range_across_methods": {"eV": 0.13, "percent_of_their_mean": 36}, "zero-point_change_eV": -0.14, "rates": {"100 °C": {"prefactor_THz": 480.0, "log10_of_the_rate_per_second": {"r²SCAN": 10.4, "HSE06": 9.8, "DD-PBE0": 9.8, "HISS": 8.6, "HSE06, relaxed": 9.8}, "range_in_decades": 1.8, "H's_rate_over_D's": 3.5}, "250 °C": {"prefactor_THz": 160.0, "log10_of_the_rate_per_second": {"r²SCAN": 11.1, "HSE06": 10.7, "DD-PBE0": 10.7, "HISS": 9.9, "HSE06, relaxed": 10.7}, "range_in_decades": 1.3, "H's_rate_over_D's": 2.6}, "400 °C": {"prefactor_THz": 87.0, "log10_of_the_rate_per_second": {"r²SCAN": 11.6, "HSE06": 11.2, "DD-PBE0": 11.2, "HISS": 10.6, "HSE06, relaxed": 11.2}, "range_in_decades": 1.0, "H's_rate_over_D's": 2.1}}}, {"hop": "the proton moves to another O", "saddles_on_the_way": 1, "H_moves_Å": [1.55], "film's_change": {"furthest_move": "O by 0.78 Å", "move_over_0.5_Å": "1 O", "bonds_broken": "3 In–O"}, "saddle": {"its_unstable_mode_moves_most": "H", "hydrogen": [{"nearest_O_Å": 1.235, "next_O_Å": 1.26, "between_those_O_Å": 2.4, "nearest_O's_metals": "In at 2.13 Å (6 O), In at 2.20 Å (6 O), In at 2.24 Å (6 O)", "Bader_charge_e": 0.61}], "atoms_within_3.5_Å_of_the_moving_H_xyz": "H 0.00 0.00 0.00; O -0.56 -0.06 1.10; O 0.24 -0.52 -1.12; In -0.29 -2.14 0.32; O 0.35 2.12 -1.21; In -1.02 0.82 -2.20; In -2.50 0.81 1.12; O -2.73 0.41 -0.99; In 0.59 -0.15 2.98; In 1.92 -1.53 -2.05; O 0.74 -2.29 2.19; O 1.38 -2.95 -0.63; O -1.75 2.77 0.94; O -1.74 -2.83 -1.09", "imaginary_wavenumber_cm⁻¹": 1250}, "end": {"hydrogen_is": "a hydroxyl", "hydrogen": [{"nearest_O_Å": 0.981, "next_O_Å": 2.24, "between_those_O_Å": 3.17, "nearest_O's_metals": "In at 2.17 Å (6 O), In at 2.24 Å (6 O), In at 2.31 Å (6 O)", "Bader_charge_e": 0.62}]}, "end_over_the_start_eV": {"r²SCAN": 0.45, "HSE06": 0.39, "DD-PBE0": 0.39, "HISS": 0.33, "HSE06, relaxed": 0.33}, "barrier_eV": {"r²SCAN": 0.95, "HSE06": 0.94, "DD-PBE0": 0.95, "HISS": 1.01, "HSE06, relaxed": 0.84}, "barrier's_range_across_methods": {"eV": 0.17, "percent_of_their_mean": 18}, "zero-point_change_eV": -0.13, "rates": {"100 °C": {"prefactor_THz": 75000.0, "log10_of_the_rate_per_second": {"r²SCAN": 4.0, "HSE06": 4.1, "DD-PBE0": 4.0, "HISS": 3.2, "HSE06, relaxed": 5.6}, "range_in_decades": 2.3, "H's_rate_over_D's": 7.1}, "250 °C": {"prefactor_THz": 15000.0, "log10_of_the_rate_per_second": {"r²SCAN": 7.0, "HSE06": 7.1, "DD-PBE0": 7.0, "HISS": 6.4, "HSE06, relaxed": 8.1}, "range_in_decades": 1.7, "H's_rate_over_D's": 3.5}, "400 °C": {"prefactor_THz": 7300.0, "log10_of_the_rate_per_second": {"r²SCAN": 8.7, "HSE06": 8.8, "DD-PBE0": 8.8, "HISS": 8.3, "HSE06, relaxed": 9.6}, "range_in_decades": 1.3, "H's_rate_over_D's": 2.6}}, "notes": ["Its prefactor is unusually large, as the modes are much softer at the saddle. The harmonic rate may be too high."]}, {"hop": "the proton moves to another O", "saddles_on_the_way": 2, "at_the_highest": "H turns on its O", "H_moves_Å": [3.31], "film's_change": {"furthest_move": "O by 0.68 Å", "move_over_0.5_Å": "1 O and 1 In", "bonds_broken": "3 In–O"}, "saddle": {"its_unstable_mode_moves_most": "H", "hydrogen": [{"nearest_O_Å": 0.975, "next_O_Å": 1.93, "between_those_O_Å": 2.7, "nearest_O's_metals": "In at 2.15 Å (6 O), In at 2.16 Å (5 O)", "Bader_charge_e": 0.57}], "atoms_within_3.5_Å_of_the_moving_H_xyz": "H 0.00 0.00 0.00; O -0.35 -0.38 0.83; O 1.74 0.56 -0.61; O -0.89 1.62 -1.17; In 1.43 -1.59 0.70; In -1.70 1.30 0.83; In 1.36 2.46 0.30; In 0.49 0.87 -2.66; O -0.11 2.31 1.76; O -0.18 -2.85 -0.66; O -2.83 -0.96 -1.03; O -0.87 -0.81 -3.06; In -2.51 0.65 -2.33", "imaginary_wavenumber_cm⁻¹": 221}, "end": {"hydrogen_is": "a hydroxyl", "hydrogen": [{"nearest_O_Å": 1.015, "next_O_Å": 1.72, "between_those_O_Å": 2.72, "nearest_O's_metals": "In at 2.15 Å (5 O), In at 2.18 Å (6 O), In at 2.26 Å (5 O)", "Bader_charge_e": 0.63}]}, "end_over_the_start_eV": {"r²SCAN": 0.89, "HSE06": 0.83, "DD-PBE0": 0.84, "HISS": 0.79, "HSE06, relaxed": 0.76}, "barrier_eV": {"r²SCAN": 1.06, "HSE06": 0.97, "DD-PBE0": 0.97, "HISS": 0.89, "HSE06, relaxed": 0.96}, "barrier's_range_across_methods": {"eV": 0.17, "percent_of_their_mean": 17}, "zero-point_change_eV": 0.0, "rates": {"100 °C": {"prefactor_THz": 13.0, "log10_of_the_rate_per_second": {"r²SCAN": -1.2, "HSE06": 0.1, "DD-PBE0": 0.0, "HISS": 1.1, "HSE06, relaxed": 0.1}, "range_in_decades": 2.2, "H's_rate_over_D's": 1.3}, "250 °C": {"prefactor_THz": 15.0, "log10_of_the_rate_per_second": {"r²SCAN": 3.0, "HSE06": 3.9, "DD-PBE0": 3.8, "HISS": 4.6, "HSE06, relaxed": 3.9}, "range_in_decades": 1.6, "H's_rate_over_D's": 1.2}, "400 °C": {"prefactor_THz": 16.0, "log10_of_the_rate_per_second": {"r²SCAN": 5.3, "HSE06": 6.0, "DD-PBE0": 5.9, "HISS": 6.5, "HSE06, relaxed": 6.0}, "range_in_decades": 1.2, "H's_rate_over_D's": 1.2}}}]}, {"charge": "−1", "start": {"hydrogen_is": "H on metal", "hydrogen": [{"nearest_O_Å": 2.456, "its_metals": "In at 1.90 Å (5 O), In at 1.96 Å (4 O)", "Bader_charge_e": -0.42}]}, "search": "22 relaxations at neighbouring places, 13 NEBs and 20 saddles", "ionising": "It can give electrons to the conduction band, as it becomes a hydroxyl. In r²SCAN the lowest such way found has its top 0.48 eV over the start. That is only an upper bound, and has no rate, since the band lies well over its true edge at this k-point. That way is lower than any hop that was found at this charge, so in r²SCAN it would probably ionise first.", "hops": [{"hop": "H moves among the metals", "saddles_on_the_way": 1, "H_moves_Å": [4.98], "film's_change": {"furthest_move": "O by 1.25 Å", "move_over_0.5_Å": "8 O and 2 In", "bonds_broken": "4 In–O", "bonds_made": "3 In–O"}, "saddle": {"its_unstable_mode_moves_most": "H", "hydrogen": [{"nearest_O_Å": 2.304, "its_metals": "In at 1.87 Å (5 O), In at 2.34 Å (4 O)", "Bader_charge_e": -0.42}], "atoms_within_3.5_Å_of_the_moving_H_xyz": "H 0.00 0.00 0.00; In 1.23 1.35 -0.38; O -0.21 -2.25 0.46; In -2.00 -1.21 0.02; O -0.65 1.53 -1.89; O 2.23 -0.36 -1.15; O -2.37 0.73 0.71; O 0.07 2.41 1.06; O 0.60 -0.40 2.65; In 1.11 -2.22 -1.26; In -0.94 0.99 2.44; In -1.55 2.68 -0.29; In 1.13 -2.31 2.12; O -2.48 -1.03 -2.01", "imaginary_wavenumber_cm⁻¹": 54}, "end": {"hydrogen_is": "H on metal", "hydrogen": [{"nearest_O_Å": 2.566, "its_metals": "In at 2.04 Å (4 O), In at 2.08 Å (5 O)", "Bader_charge_e": -0.53}]}, "end_over_the_start_eV": {"r²SCAN": -0.16, "HSE06": -0.25, "DD-PBE0": -0.24, "HISS": -0.4}, "barrier_eV": {"r²SCAN": 0.79, "HSE06": 0.8, "DD-PBE0": 0.8, "HISS": 0.83}, "barrier's_range_across_methods": {"eV": 0.04, "percent_of_their_mean": 5}, "zero-point_change_eV": -0.04, "rates": {"100 °C": {"prefactor_THz": 17.0, "log10_of_the_rate_per_second": {"r²SCAN": 2.6, "HSE06": 2.4, "DD-PBE0": 2.4, "HISS": 2.0}, "range_in_decades": 0.6, "H's_rate_over_D's": 1.2}, "250 °C": {"prefactor_THz": 14.0, "log10_of_the_rate_per_second": {"r²SCAN": 5.6, "HSE06": 5.5, "DD-PBE0": 5.5, "HISS": 5.2}, "range_in_decades": 0.4, "H's_rate_over_D's": 1.1}, "400 °C": {"prefactor_THz": 14.0, "log10_of_the_rate_per_second": {"r²SCAN": 7.2, "HSE06": 7.2, "DD-PBE0": 7.1, "HISS": 6.9}, "range_in_decades": 0.3, "H's_rate_over_D's": 1.1}}}], "notes": ["At the start, relaxing in HSE06 led to another structure, with a move of 0.7 Å, so that has no value."]}], "note_on_the_runs": "A run of rough relaxations has up to four, with the time of all and the steps of the longest.", "run_times": ["rough r²SCAN relaxations of a search, in our DFT code, 11 runs (181 atoms): 98 to 691 s each on 8 vCPUs (AMD EPYC).", "rough r²SCAN bands, with their saddles and descents, in our DFT code, 38 runs (181 atoms): 164 to 2,522 s each on 8 vCPUs (AMD EPYC).", "r²SCAN saddle search and single point, in our DFT code, 5 runs (181 atoms): 383 to 864 s each on 8 vCPUs (AMD EPYC).", "single points in HSE06, DD-PBE0, HISS, with the search for lower states, in our DFT code, 8 runs (181 atoms): 39 to 61 s each on one H200.", "HSE06 saddle search and single point, in our DFT code, 4 runs (181 atoms): 34 to 39 s each on one H200.", "r²SCAN relaxation and single point, in our DFT code, 4 runs (181 atoms): 295 to 374 s each on 8 vCPUs (AMD EPYC).", "HSE06 relaxation and single point, in our DFT code, 4 runs (181 atoms): 27 to 30 s each on one H200.", "the whole cell's rough r²SCAN force constants, by finite differences, in our DFT code, 6 runs (181 atoms): 235 to 270 s each on one H200.", "the whole cell's rough r²SCAN force constants, by finite differences, in our DFT code (181 atoms): 266 s on one H100.", "single points in r²SCAN, HSE06, DD-PBE0, HISS, with the search for lower states, in our DFT code, 2 runs (181 atoms): 43 to 46 s each on one H100."]}